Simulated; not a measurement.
{"formula": "GeNb2Te4", "space_group": "P2_1/c", "property": "point defect", "of": {"defect": "interstitial H"}, "method": {"name": "HSE06 supercell at one k-point, with the atoms held where r²SCAN+rVV10 left them after a search in PBEsol, and corrected for its size", "program": "VASP 6.6.1, with our DFT code for the band gap and the permittivities, our DFT code for the step to the valence-band top, and pydefect 0.10.1 for the correction", "known_error": "Hydrogen's levels were 0.09 eV from measured ones on average in eight semiconductors; those tests had no host whose gap r²SCAN closes. Any check of this hybrid's levels against measurement, here or in the notes, used r²SCAN's step from the supercell's highest filled level to the valence-band top. None was repeated with the hybrid's own step, which is used here. That step is calculated in our DFT code, and is taken to be the same in VASP."}, "notes": ["Only its likeliest places were calculated, so a lower one may have been missed. Only the nearest neighbours are listed, so longer bonds may be left out."], "caution": "Some of these results are doubtful; see the notes after them.", "values": {"host_band_gap_eV": 0.24, "stable_charges": [1, 0], "transition_levels": [{"charges": "+1/0", "above_valence_band_eV": 0.08, "below_conduction_band_eV": 0.16}]}, "structure": {"cell": {"a": 6.483, "b": 7.947, "c": 15.053, "beta": 107.4}, "sites": [["Ge", "4e", 0.25, 0.1253, 0.2495], ["Nb", "4e", 0.144, 0.715, 0.7499], ["Nb", "4e", 0.3558, 0.0344, 0.7503], ["Te", "4e", 0.0564, 0.011, 0.3813], ["Te", "4e", 0.1266, 0.5112, 0.3819], ["Te", "4e", 0.3733, 0.7387, 0.1185], ["Te", "4e", 0.4447, 0.241, 0.1182]], "relaxed_in": "r²SCAN+rVV10", "starting_structure": "a calculated one from the Materials Project"}, "ground_state": {"method": "r²SCAN+rVV10", "program": "our DFT code", "energy_above_hull_meV_per_atom": 0, "magnetic_order": "none"}, "notes_on_the_results": {"notes": ["Charges from +1 to −1 were calculated, in a supercell of 56 atoms whose images lie 10.3 Å apart. There, at one mean-value k-point, away from Γ, VASP relaxed 15 defect structures with PBEsol, and then, with r²SCAN+rVV10, the best at each charge that the defect held. A relaxation stops, often at its first step in the second functional, once it is predicted to gain under 4 meV more in the first or 8 meV in the second, and that gain is counted. One that runs out of steps may have up to 50 meV left. The size correction (after Kumagai and Oba) uses a static permittivity of 10 to 24 by axis, from our DFT code's perturbation theory with r²SCAN. That functional gives this crystal a direct gap of only 0.33 eV, so the permittivity is a rough one, from a coarse k-mesh that avoids the points of high symmetry.", "VASP then ran HSE06 on three of the defect's structures and on the perfect cell, with the atoms held. Those are the states that were stable in r²SCAN or might become so, and the hybrid hasn't tested any other charge. The valence-band top is the perfect cell's highest level, moved by HSE06's own step from its k-point to the true top, and the gap of 0.2 eV is HSE06's by our DFT code. Spin–orbit coupling is left out, and may narrow that gap by up to a few tenths of an eV. The step from the perfect cell's highest filled level to the valence-band top is 0.44 eV, by two HSE06 runs in our DFT code on r²SCAN+rVV10's structures: the perfect supercell at its one k-point, and the crystal's own cell on a k-mesh. Having only one k-point shifts that level, usually downwards through the exact exchange, and counting the step from it cancels that error.", "As the Fermi level rises through the gap, the defect's charge goes from +1 to 0. (+1/0) lies 0.08 eV above the valence-band top and 0.16 eV below the conduction-band bottom. No negative state was found to be stable in the gap (though the crossing (0/−1) lies only 0.09 eV inside the conduction band).", "Counting from the valence-band top, the study from r²SCAN+rVV10's energies, in the same gap, has (+1/0) at 0.04 eV.", "At a charge of +1, it has 1 Nb at 1.85 Å and 2 Te at 2.15 to 2.18 Å. At a charge of 0, with one unpaired electron and 53% of the atoms' spin on five Nb, it has 1 Ge at 1.75 Å and 2 Nb at 1.94 Å.", "The level (+1/0) lies so near the valence-band top that the charge +1 may not be stable.", "The remaining notes are on the crystal's structure and ground state.", "The ground state's band edges weren't searched for again with spin–orbit coupling, so its gap with that may be too wide.", "In r²SCAN+rVV10, a gap as narrow as this crystal's is often half the real one, or less."]}, "run_times": {"this_property": ["Our DFT code, r²SCAN single point, 2 runs (28 atoms): 11 s (18 k-points) and 24 s (60 k-points) on 16 vCPUs.", "Our DFT code, r²SCAN single point with band energies, 2 runs (28 atoms, 36 k-points): 84 s (bands at 14 k-points) and 2.0 min (bands at 92 k-points) on 4 vCPUs (Intel Xeon).", "Our DFT code, HSE06 single point with band energies, 2 runs (28 atoms, 16 k-points): 5.4 min (bands at 1 k-point) and 6.4 min (bands at 5 k-points) on 32 vCPUs (AMD EPYC).", "Our DFT code, HSE06 single point (28 atoms, 16 k-points): 6.3 min on 32 vCPUs (AMD EPYC).", "Our DFT code, r²SCAN single point with band energies (28 atoms, 30 k-points, bands at 4 k-points): 15 s on 16 vCPUs (AMD EPYC).", "Our DFT code, r²SCAN DFPT permittivity and Born charges with their ground state (28 atoms, 18 k-points): 22 min on 16 vCPUs (AMD EPYC).", "Our DFT code, r²SCAN DFPT Γ-point phonons with their ground state (28 atoms, 18 k-points): 3.6 h on 16 vCPUs (AMD EPYC).", "pydefect, finite-size charge corrections, 17 runs: 2 to 3 s each on 4 vCPUs (AMD EPYC), summing to 41 s.", "Our DFT code, HSE06 single point of the perfect supercell for the step to the valence-band top (56 atoms, 1 k-point): 13 s on 16 vCPUs (Intel Xeon).", "Our DFT code, HSE06 single point with band edges for the step to the valence-band top (28 atoms, 32 k-points): 32 s on 16 vCPUs (Intel Xeon).", "Its runs, timed or not, include those on the perfect crystal, and the semilocal search for the defect's structures."]}}